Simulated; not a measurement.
{"formula": "Mg5SeS4", "space_group": "I4/mmm", "property": "point defect", "of": {"defect": "Mg vacancy", "site": ["Mg", "2a", 0, 0, 0]}, "method": {"name": "HSE06 supercell at one k-point, with the atoms held where r²SCAN left them after a search in PBEsol, and corrected for its size", "program": "VASP 6.6.1, with our DFT code for the band gap and the permittivities, and pydefect 0.10.1 for the correction", "known_error": "This sort of defect wasn't checked systematically, but donors' levels deeper than 0.1 eV were 0.3 eV from measured ones on average, and anion vacancies' 0.5 eV; it binds localised holes less deeply than our study in r²SCAN, by up to 2 eV in the widest gaps."}, "notes": ["At a charge of 0 or above, the vacancy's holes can bond the anions around it in many ways. So further starting structures brought those anions together, or moved one towards the empty site. The most promising new structures, if any, were also relaxed in r²SCAN, and count where it finds them clearly lower. A still lower one isn't ruled out.", "The remaining notes are on the crystal's structure and ground state.", "The gap in r²SCAN is typically 20 to 30% too narrow, by our tests."], "caution": "Some of these results are doubtful; see the notes after them.", "values": {"host_band_gap_eV": 3.51, "stable_charges": null, "transition_levels": [{"charges": "+2/-2", "above_valence_band_eV": null, "below_conduction_band_eV": null}]}, "structure": {"cell": {"a": 3.722, "c": 26.274}, "sites": [["Mg", "2a", 0, 0, 0], ["Mg", "4e", 0, 0, 0.2003], ["Mg", "4e", 0, 0, 0.3964], ["Se", "2b", 0, 0, 0.5], ["S", "4e", 0, 0, 0.1018], ["S", "4e", 0, 0, 0.2989]], "relaxed_in": "r²SCAN", "starting_structure": "a calculated one from the Alexandria database"}, "ground_state": {"method": "r²SCAN", "program": "our DFT code", "energy_above_hull_meV_per_atom": 13, "magnetic_order": "none"}, "notes_on_the_results": {"notes": ["Charges from +4 to −2 were calculated, in a supercell of 90 atoms whose images lie 11.2 Å apart. There, at one mean-value k-point, away from Γ, VASP relaxed 50 defect structures with PBEsol, and then, with r²SCAN, the best at each charge that the defect held. A relaxation stops, often at its first step in the second functional, once it is predicted to gain under 4 meV more in the first or 8 meV in the second, and that gain is counted. One that runs out of steps may have up to 50 meV left. The size correction (after Kumagai and Oba) uses a static permittivity of 15.5 to 15.9 by axis. Of three sites it is on the one that is lowest at a charge of −2, by 0.14 and 0.19 eV in PBEsol. Its other charges were started only there, and on another site its levels may differ.", "VASP then ran HSE06 on four of the defect's structures and on the perfect cell, with the atoms held. Those are the states that were stable in r²SCAN or might become so, and the hybrid hasn't tested any other charge. The valence-band top is the perfect cell's highest level, moved by r²SCAN's step from its k-point to the true top, and the gap of 3.5 eV is HSE06's by our DFT code.", "As the Fermi level rises through the gap, the defect's charge seems to go from +2 to −2. (+2/−2) isn't settled: at a charge of 0, a further hole may well be held like the one before it, but this method can't show by how much. The charge of +2 may not be stable at all, since the state at a charge of 0 may lie lower.", "Counting from the valence-band top, the study from r²SCAN's energies, in the same gap, has (+2/−1) unsettled at 0.69 eV; (−1/−2) at 1.10 eV. That study's energy at a charge of −1 isn't plain r²SCAN's, whose self-interaction tends to spread a carrier. The trapped hole's energy is taken from its orbital, as calculated in the same structure without that carrier. Not all of that study's levels are settled.", "At a charge of −2, its 4 nearest Se (at first 2.63 Å away) move about 0.05 Å outwards, and its 2 nearest S (at first 2.68 Å away) move about 0.15 Å outwards. At a charge of +2, one Se atom nearby moves 2.2 Å, into the empty site, and then has 2 S at 2.56 to 2.60 Å and 3 Se at 2.60 to 3.16 Å.", "With self-interaction taken out, the study in r²SCAN traps a hole 1.10 eV from the valence-band top, at a charge of −1. Methods can differ by half an eV or more on such a carrier, even on one structure.", "These further numbers aren't settled. By HSE06's own states, at +2, −1 and −2, (+2/−2) lies 0.76 eV above the valence-band top.", "At a charge of +2 it has in effect become Se on Mg's site beside a vacancy of Se. No barrier to that change was calculated, so a plain vacancy may persist, with other levels. Only the nearest neighbours are listed, so longer bonds may be left out.", "HSE06 often makes so wide a gap too narrow, by a few tenths of an eV or, in the widest, by over 2 eV, so levels may lie further from one edge or both than is given, and one just inside the true gap may be missed."]}, "run_times": {"this_property": ["Our DFT code, r²SCAN single point (10 atoms, 49 k-points): 6 s on 4 vCPUs (AMD EPYC).", "Our DFT code, HSE06 single point with band energies (10 atoms, 25 k-points, bands at 4 k-points): 22 s on 16 vCPUs (AMD EPYC).", "Our DFT code, r²SCAN single point with band energies (10 atoms, 144 k-points, bands at 4 k-points): 6 s on 4 vCPUs (AMD EPYC).", "Our DFT code, r²SCAN DFPT Γ-point phonons, permittivity and Born charges with their ground state (10 atoms, 49 k-points, further k-points of its own for the field's response): 23 s on 16 vCPUs (Intel Xeon).", "pydefect, finite-size charge corrections, 58 runs: 2 to 7 s each on 4 vCPUs (AMD EPYC), summing to 2.7 min.", "Its runs, timed or not, include those on the perfect crystal, and the semilocal search for the defect's structures."]}}